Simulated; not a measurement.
{"formula": "Ti2Mn2Ir2AlSi", "space_group": "P-4m2", "property": "magnetic ground state among collinear orders", "method": {"name": "r²SCAN", "program": "dft", "known_error": "On metals of V to Ni other than oxides and halides in our tests, it told rightly whether a magnet has a net moment or is an antiferromagnet in 82 of 96, made strong magnets' net moments 14% too large on average, and gave moments to 13 of 22 that have no magnetic order. Its competing phases and elements may have used any of our builds. Put on one zero, their energies agreed within 0.13 meV per atom in nine of ten, but about one magnetic run in fifty ended in another state."}, "notes": ["The moments are spins alone, and a site's is that within a sphere whose radius is about 0.4 of its atom's shortest bond.", "A label such as Ti1 counts that element's sites, in the structure's order.", "The values with spin–orbit coupling rest on a further run, with no atom moved and the spins started along c. All the others leave it out.", "Moments that are too large can reverse the polarisation's sign, as they do in iron.", "In our tests r²SCAN made most magnetic metals' net moments too large, a few by over half. A weak moment can be several times too large, and even a large one may not be real."], "caution": "Some of these results are doubtful; see the notes after them.", "structure": {"cell": {"a": 4.196, "c": 5.98}, "sites": [["Ti", "1a", 0, 0, 0], ["Ti", "1c", 0.5, 0.5, 0.5], ["Mn", "2g", 0, 0.5, 0.2554], ["Ir", "2g", 0, 0.5, 0.7463], ["Al", "1b", 0.5, 0.5, 0], ["Si", "1d", 0, 0, 0.5]], "relaxed_in": "r²SCAN", "starting_structure": "a calculated one from the Open Quantum Materials Database"}, "values": {"magnetic_order": "ferromagnetic", "kind_of_order_is_decided_in_this_method": true, "net_moment_μB_per_formula_unit": 0.99, "magnetisation_T": 0.11, "site_moments_μB": {"Ti1": [-0.03, -0.12], "Mn": [2.54, -0.05, -0.21]}, "spin_polarisation_at_fermi_level_percent": -77, "with_spin_orbit": {"sizes_of_spin_moments_μB": {"Mn": {"from": 0.05, "to": 2.53}}, "net_spin_moment_μB_per_formula_unit": 0.99}, "without_it_on_the_same_k_points": {"sizes_of_spin_moments_μB": {"Mn": {"from": 0.06, "to": 2.53}}, "net_spin_moment_μB_per_formula_unit": 0.98}}, "ground_state": {"method": "r²SCAN", "program": "dft", "energy_above_hull_meV_per_atom": 67}, "notes_on_the_results": {"notes": ["By their coarse meshes of k-points, the list's energies can be several meV off.", "The polarisation is averaged over about 0.1 eV, and is negative since it favours the minority spin.", "This is the lowest state found from 16 collinear starts. The list's distances and energies, per magnetic atom, are from rougher runs with fewer k-points, on the structure relaxed from parallel spins. With the full k-points, and relaxed only where that promised a gain, the best other state (spins opposed in all of the pairs at 4.15 Å, none at 4.19 Å and all at 4.24 Å) lies 325 meV per magnetic atom higher. The list leaves out further states, from +96 up. The atoms that count as magnetic here are 1/4 of the Mn.", "In its magnetic order, a distortion strains the crystal by up to 0.2% and shifts atoms by up to 0.08 Å, which is averaged out in the structure that is given.", "It isn't a half-metal: the majority spin has a gap of 0.20 eV, but the Fermi level lies 0.06 eV below it."]}}